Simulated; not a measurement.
{"formula": "C11H16ClN3O6S2", "space_group": "P-1", "property": "effective masses", "method": {"name": "r²SCAN+rVV10 without spin–orbit coupling or phonons, as the bare bands' conductivity masses, averaged over each edge's carriers at 300 K", "program": "The DFT code and BoltzTraP2 26.3.1"}, "notes": ["A carrier's mass is the harmonic mean over directions.", "The distance to the next band is the least at one k-point, among the states within 0.1 eV of the edge.", "A density-of-states mass gives the effective density of states at 300 K, and can lie under the conductivity mass where a band isn't parabolic.", "Values are capped at 50 mₑ. A heavier mass is only rough, and the interpolation's noise can make it far too light.", "Coordinates of k are in the reciprocal axes of the conventional cell.", "The remaining notes are on the crystal's structure and ground state.", "In a crystal of molecules, the gap in r²SCAN+rVV10 was typically 35 to 45% narrower than by G₀W₀ in our tests."], "structure": {"cell": {"a": 6.629, "b": 9.686, "c": 12.726, "alpha": 86.7, "beta": 77.45, "gamma": 71.22}, "sites": [["C", "2i", 0.0024, 0.2681, 0.1364], ["C", "2i", 0.0489, 0.4352, 0.8263], ["C", "2i", 0.1302, 0.0869, 0.5048], ["C", "2i", 0.1312, 0.4545, 0.195], ["C", "2i", 0.1598, 0.3099, 0.1752], ["C", "2i", 0.1729, 0.9362, 0.5522], ["C", "2i", 0.1761, 0.6188, 0.8884], ["C", "2i", 0.1986, 0.4752, 0.8711], ["C", "2i", 0.2228, 0.0123, 0.1246], ["C", "2i", 0.3101, 0.4918, 0.4733], ["C", "2i", 0.4973, 0.515, 0.3905], ["H", "2i", 0.0251, 0.1684, 0.5661], ["H", "2i", 0.1019, 0.8969, 0.8984], ["H", "2i", 0.1927, 0.9084, 0.1314], ["H", "2i", 0.1908, 0.5972, 0.5035], ["H", "2i", 0.2066, 0.0393, 0.288], ["H", "2i", 0.2502, 0.4832, 0.2279], ["H", "2i", 0.2408, 0.9297, 0.6238], ["H", "2i", 0.2311, 0.4279, 0.4387], ["H", "2i", 0.2822, 0.1108, 0.4738], ["H", "2i", 0.287, 0.8536, 0.4932], ["H", "2i", 0.2946, 0.6461, 0.9225], ["H", "2i", 0.341, 0.0126, 0.0499], ["H", "2i", 0.3312, 0.2611, 0.646], ["H", "2i", 0.3891, 0.5904, 0.6429], ["H", "2i", 0.4345, 0.1409, 0.7419], ["H", "2i", 0.437, 0.584, 0.3258], ["O", "2i", 0.0262, 0.098, 0.4154], ["O", "2i", 0.0975, 0.7334, 0.2605], ["O", "2i", 0.0958, 0.1641, 0.8869], ["O", "2i", 0.3894, 0.4106, 0.5615], ["O", "2i", 0.438, 0.2078, 0.3008], ["O", "2i", 0.4345, 0.8457, 0.8945], ["N", "2i", 0.0189, 0.127, 0.1259], ["N", "2i", 0.3051, 0.1905, 0.7067], ["N", "2i", 0.3171, 0.0295, 0.2152], ["S", "2i", 0.0782, 0.2545, 0.7931], ["S", "2i", 0.3937, 0.1763, 0.2007], ["Cl", "2i", 0.4189, 0.3438, 0.9069]], "relaxed_in": "r²SCAN+rVV10", "starting_structure": "a measured one from the Crystallography Open Database"}, "values": {"electron_mass_mₑ": 35, "electron_masses_by_direction_mₑ": {"along a": 16, "at 2° from the normal to the ac plane": 46, "normal to the ab plane": "over 50"}, "electron_density_of_states_mass_mₑ": 13, "effective_density_of_conduction_states_at_300_K_per_cm3": 1.2e+21, "conduction_bottom_at": "zone-boundary point k = (0.5, 0, 0)", "distance_to_the_next_conduction_band_eV": 0.01, "hole_mass_mₑ": 19, "hole_masses_by_direction_mₑ": {"along [1−10]": 6.8, "at 15° from [10−1]": "over 50", "at 14° from [111]": "over 50"}, "hole_density_of_states_mass_mₑ": 12, "effective_density_of_valence_states_at_300_K_per_cm3": 1e+21, "valence_top_at": "zone-boundary point k = (0.5, 0, 0)", "distance_to_the_next_valence_band_eV": 0.05}, "ground_state": {"method": "r²SCAN+rVV10", "program": "dft", "energy_above_hull_meV_per_atom": 289, "magnetic_order": "none"}, "notes_on_the_results": {"notes": ["Electrons, whose edge lies at the zone-boundary point k = (0.5, 0, 0): 15.5 mₑ along a, 46.1 at 2° from the normal to the ac plane and 1300 normal to the ab plane, with a harmonic mean of 34.5. Their density-of-states mass, with all bands and valleys, is 12.9 mₑ. At the edge's own wavevector, the next band lies 0.05 eV higher. Among the states within 0.1 eV of the edge, that vertical distance falls to about 0.01 eV.", "Holes, whose edge lies at the zone-boundary point k = (0.5, 0, 0): 6.82 mₑ along [1−10], 190 at 15° from [10−1] and 410 at 14° from [111], with a harmonic mean of 19.4. Their density-of-states mass, with all bands and valleys, is 11.9 mₑ. At the edge's own wavevector, the next band lies 0.19 eV lower. Among the states within 0.1 eV of the edge, that vertical distance falls to about 0.05 eV."], "on_the_method": {"known_error": "We have no test on crystals of molecules or on bands as narrow as its electrons' and holes', whose masses depend strongly on the functional, and whose real carriers often hop as small polarons."}}, "run_times": {"this_property": ["r²SCAN+rVV10 single point with band energies, 5 runs (78 atoms, 16 k-points): from 18 s (bands at 1 k-point) to 3.0 min (bands at 320 k-points) on 16 vCPUs, summing to 8.7 min.", "BoltzTraP2, band interpolation and Boltzmann transport (78 atoms, 6 bands, 172 irreducible k-points): 3 s on 4 vCPUs (AMD EPYC).", "Together these used 2.3 vCPU-hours."]}}